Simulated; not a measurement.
{"material": "amorphous La₂O₃", "defect": "interstitial Ag", "method": "These results are calculated by density functional theory, in the hybrid HSE06 unless a key names another functional. The film is modelled by 6 periodic cells, with no surface, which were chosen from 9 for a low energy and a wide gap. First the learned potential PET-MAD-S 1.6 quenched them from the melt at about 400 K/ps, with springs to keep hot anions from pairing. r²SCAN then aged each by keeping whichever of over 100 local disturbances lowered it, and r²SCAN+rVV10 relaxed it to zero stress. Plain r²SCAN then relaxed its atoms once more. Each site is a random hollow of a cell. The film only relaxes about the defect, and isn't melted or annealed with it, so an impurity that was there during growth may be bonded otherwise. The search can move the defect by a bond or more, and to another place at each charge. Our plane-wave PAW DFT code relaxed each charge at fixed volume and spin, first in r²SCAN (500 eV) from distorted starts and from the neighbouring charges' structures, and then in HSE06 (450 eV) from the best of those, and at some sites also from the bond that two holes make in the cell with nothing added, at Γ. Spin–orbit coupling and zero-point motion are left out. Charged cells have Kumagai and Oba's correction, and vertical levels that of Gake et al., both in our own code, with the film's dielectric constants from perturbation theory in r²SCAN, at Γ in one to three of its cells. A carrier that is trapped away from the defect gets a point charge of its own, even in a neutral cell. Where such a neutral has one pair and no spin, the defect's point charge is shifted by the dipole of the ions' moves. With a distant carrier the correction is rough, and can be off by more than the error stated below.", "known_error": "In our tests, mostly on vacancies, H and main-group guests in oxides and nitrides, a site's thermodynamic level in HSE06 moved by 0.05 eV in VASP at the same structures (root mean square), by 0.2 in a cell four times as large, and by 0.2 with 60% more starts, which moved a mean of six sites by 0.1. Most hardly moved, and a few by 1 eV or more. Those starts moved HSE06's vertical levels by 0.4 eV, and formation energies in both HSE06 and r²SCAN by 0.2, apart from two sites in Si₃N₄. Where we compared them, HSE06's gaps of such cells lay from about 1.5 eV under measured ones (SiO₂ and AlN) to about 1 over (Nb₂O₅), so whether a level near an edge is in a real film's gap isn't settled.", "check_against_measurements": "In HSE06, eleven vertical levels in amorphous oxides were 0.9 eV from measured absorption, photoemission and detrapping energies (root mean square), which misses our bar of 0.6, though an absorption also has the attraction that these leave out. The error in a change was 1.2 eV, against 2.1 for predicting none. HSE06's thermodynamic levels in two silicate glasses failed against redox potentials in melts: under 80% of pairs were in order, and changes were worse than predicting none. A melt compensates each charge and these cells don't, and the errors follow the defect's charge, by about 1 eV for each unit.", "definitions": "A level is the Fermi level at which two relaxed charges are equal in energy, whatever barrier lies between them. A vertical level keeps the atoms of its first charge, and has no attraction between electron and hole. Each method's edges are its own highest filled and lowest empty levels of the same cell with nothing added. They can be tail states, and they and the film's own traps can lie on the miscoordinated atoms that a fast quench leaves. U is the level at which a charge gains an electron less that at which it loses one. It is given only at sites where every carrier is on or beside the defect, and the spin on the Ag changes in both steps with no bond between anions made or broken, so its mean needn't be the difference of the mean levels. A carrier counts as spread if under about half of it lies in a sphere of 15 atoms' volume. So small a cell can't hold a shallow, hydrogen-like state. A state with no unpaired electron is spin-restricted. Each method has its own state of each charge, which is the lowest that it found before any correction, except that one with a spread carrier has to be 0.7 eV lower to count, and one with a carrier trapped elsewhere 0.5 eV. Charges that weren't tried can be lower, as the film itself can trap further carriers. A bond is any contact within 0.45 Å of the covalent radii's sum that no third atom bridges at over 80°. But two cations, or two anions, that have two N or O neighbours in common count as bonded only if they share a filled orbital near the gap. Formation energies have the Fermi level at the method's own valence edge, and exchange atoms with fcc Ag. They leave out what the glass itself gained, where undoing the defect shows a gain. If the Ag held all the change, its formal valence would be the charge. An atom's spin or share is that in its Voronoi cell. Where a state lists contacts between the film's cations, two that have an N or O neighbour in common appear only if they share a filled orbital near the gap. A real bond can be missing from that list.", "charges_tried": ["+3", "+2", "+1", "0", "−1"], "site": "4 of 6", "place_angstrom": [9.46, 7.85, 3.31], "the_host_cells_atoms_by_number_of_bonds_in_r2scan": {"La": {"5": 1, "6": 29, "7": 12}, "O": {"3": 2, "4": 48, "5": 13}}, "structure_before_relaxing_made_from_the_r2scan_host": {"lattice_angstrom": [[11.757, 0.444, 0.135], [0.454, 12.668, -0.64], [0.139, -0.635, 12.331]], "positions_angstrom": {"La1": [8.71, 5.43, 1.19], "La2": [9.55, 11.95, 7.87], "La3": [7.86, 2.36, 2.75], "La4": [1.95, 3.36, 6.98], "La5": [11.93, 8.4, 2.04], "La6": [4.25, 1.99, 0.21], "La7": [7.84, 1.66, 11.31], "La8": [10.74, 0.7, 5.07], "La9": [5.92, 7.7, 11.26], "La10": [7.96, 8.59, 8.49], "La11": [1.58, 0.22, 9.69], "La12": [5.89, 8.88, 5.01], "La13": [4.77, 3.44, 4.09], "La14": [8.48, 4.96, 9.33], "La15": [11.64, 6.86, 7.69], "La16": [9.58, 9.23, 5.08], "La17": [0.75, 4.05, 10.49], "La18": [1.77, 1.39, 3.23], "La19": [6.97, 2.6, 7.31], "La20": [8.02, 5.66, 5.15], "La21": [7.64, 12.29, 4.85], "La22": [10.27, 7.35, 11.23], "La23": [2.16, 4.77, 1.53], "La24": [5.25, -0.96, 9.1], "La25": [11.74, 10.65, 10.45], "La26": [5.3, 6.48, 2.18], "La27": [1.14, 10.42, 6.13], "La28": [3.4, 10.69, 11.77], "La29": [4.45, 4.34, 10.56], "La30": [5.99, 12.09, 1.92], "La31": [3.02, 10.23, 2.89], "La32": [3.41, 8.79, 8.27], "La33": [8.03, 10.83, 11.3], "La34": [2.44, 7.03, 4.78], "La35": [10.4, 11.67, 1.53], "La36": [8.1, 8.89, 1.88], "La37": [10.56, 2.59, 7.92], "La38": [-0.41, 4.47, 4.18], "La39": [3.42, 0.09, 6.18], "La40": [2.16, 7.85, -0.99], "La41": [11.33, 1.46, 12.9], "La42": [5.42, 6.02, 7.64], "O43": [1.22, 5.28, 5.9], "O44": [2.26, 9.37, 10.19], "O45": [12.27, 3.6, 2.28], "O46": [11.42, 0.79, 2.72], "O47": [8.13, 8.54, 11.21], "O48": [9.83, 7.42, 1.35], "O49": [8.14, 11.16, 1.25], "O50": [3.04, 2.19, 5.17], "O51": [7.15, 7.37, 3.6], "O52": [9.23, 4.46, 3.45], "O53": [9.61, 6.99, 8.87], "O54": [2.68, 3.68, -0.59], "O55": [0.21, 11.49, 8.22], "O56": [11.57, 2.82, 5.55], "O57": [4.14, 5.89, 12.44], "O58": [7.67, 10.12, 3.98], "O59": [8.8, 4.18, 7.06], "O60": [11.78, 2.26, 10.63], "O61": [3.45, 11.12, 7.32], "O62": [9.78, 4.99, 11.3], "O63": [6.14, 4.03, 8.84], "O64": [3.19, -0.22, 2.12], "O65": [0.87, 6.11, 3.08], "O66": [4.05, 6.95, 9.64], "O67": [11.14, 9.86, 0.01], "O68": [1.39, 9.01, 4.0], "O69": [4.2, 7.62, 6.37], "O70": [7.09, 7.39, 6.56], "O71": [13.69, 14.31, 7.12], "O72": [5.5, 10.52, 0.1], "O73": [5.76, 9.51, 9.17], "O74": [6.49, 4.34, 2.66], "O75": [6.12, 1.35, 4.09], "O76": [7.22, -0.28, 10.12], "O77": [0.99, 5.61, 12.44], "O78": [6.4, 1.03, 0.96], "O79": [5.87, 2.76, 11.55], "O80": [8.88, 1.02, 6.71], "O81": [3.78, -0.25, 10.81], "O82": [12.29, 7.08, 9.96], "O83": [5.61, 0.5, 7.2], "O84": [6.84, 6.63, 9.42], "O85": [1.34, 8.31, 6.98], "O86": [6.98, 7.05, 0.62], "O87": [3.42, 2.74, 2.22], "O88": [8.81, 0.43, 3.86], "O89": [9.71, -0.54, 12.38], "O90": [10.12, 6.95, 5.48], "O91": [10.69, 11.2, 5.74], "O92": [6.01, 4.39, 5.95], "O93": [0.95, -0.69, 11.87], "O94": [3.63, 5.39, 3.43], "O95": [8.66, 2.35, 9.26], "O96": [4.29, 8.31, 3.43], "O97": [7.96, 10.53, 6.83], "O98": [9.0, 3.03, 0.78], "O99": [5.02, 11.23, 4.12], "O100": [2.27, 9.46, 0.83], "O101": [10.22, 9.7, 2.94], "O102": [9.67, 10.15, 9.38], "O103": [11.62, 4.51, 8.41], "O104": [2.73, 4.11, 9.02], "O105": [1.92, 11.98, 4.32], "Ag106": [9.46, 7.85, 3.31]}}, "gap_in_hse06_ev": 4.81, "gap_in_r2scan_ev": 3.78, "levels": [{"charges": "+3/+2", "above_valence_edge_in_hse06_ev": 0.74, "below_conduction_edge_in_hse06_ev": 4.08, "above_valence_edge_in_r2scan_ev": 0.13}, {"charges": "+2/+1", "above_valence_edge_in_hse06_ev": 0.92, "below_conduction_edge_in_hse06_ev": 3.9, "above_valence_edge_in_r2scan_ev": 0.32}, {"charges": "+1/0", "above_valence_edge_in_hse06_ev": 3.37, "below_conduction_edge_in_hse06_ev": 1.45, "above_valence_edge_in_r2scan_ev": 2.55}, {"charges": "0/−1", "above_valence_edge_in_hse06_ev": 2.9, "below_conduction_edge_in_hse06_ev": 1.91, "above_valence_edge_in_r2scan_ev": 2.15}, {"charges": "+1/−1", "above_valence_edge_in_hse06_ev": 3.13, "below_conduction_edge_in_hse06_ev": 1.68, "above_valence_edge_in_r2scan_ev": 2.35}], "vertical_levels": [{"from_charge": "+3", "to_charge": "+2", "above_valence_edge_in_hse06_ev": 2.22, "below_conduction_edge_in_hse06_ev": 2.59}, {"from_charge": "+2", "to_charge": "+3", "above_valence_edge_in_hse06_ev": -0.34, "below_conduction_edge_in_hse06_ev": 5.16, "notes_on_hse06": ["Here it lies within the valence band."]}, {"from_charge": "+2", "to_charge": "+1", "above_valence_edge_in_hse06_ev": 2.06, "below_conduction_edge_in_hse06_ev": 2.76}, {"from_charge": "+1", "to_charge": "+2", "above_valence_edge_in_hse06_ev": -0.08, "below_conduction_edge_in_hse06_ev": 4.9, "notes_on_hse06": ["Here it lies within the valence band."]}, {"from_charge": "+1", "to_charge": "0", "above_valence_edge_in_hse06_ev": 4.57, "below_conduction_edge_in_hse06_ev": 0.24}, {"from_charge": "0", "to_charge": "+1", "above_valence_edge_in_hse06_ev": 2.01, "below_conduction_edge_in_hse06_ev": 2.8}, {"from_charge": "0", "to_charge": "−1", "above_valence_edge_in_hse06_ev": 4.07, "below_conduction_edge_in_hse06_ev": 0.74}, {"from_charge": "−1", "to_charge": "0", "above_valence_edge_in_hse06_ev": 1.65, "below_conduction_edge_in_hse06_ev": 3.17}], "u_by_charge_in_hse06_ev": {"+2": 0.18, "+1": 2.45, "0": -0.46}, "gained_by_the_glass_itself_in_hse06_ev": 0.07, "gained_by_the_glass_itself_in_r2scan_ev": 0.2, "states_in_hse06": [{"charge": "+3", "unpaired_electrons": 0, "carriers": "on or beside the defect", "lowest_of_the_charges_tried_at_fermi_levels": "below 0.74 eV", "formation_energy_in_r2scan_ev": -0.59, "correction_included_in_hse06_ev": 1.03, "bonds_of_the_added_Ag": "O at 1.96, O at 1.98, O at 2.02, O at 2.06 Å", "other_minima": [{"uncorrected_energy_over_this_in_hse06_ev": 0.11, "unpaired_electrons": 0, "carriers": "some trapped elsewhere in the film"}, {"uncorrected_energy_over_this_in_hse06_ev": 0.21, "unpaired_electrons": 2, "carriers": "some trapped elsewhere in the film"}], "unpaired_electrons_tried_in_either_method": [0, 2], "starts": {"HSE06": 4, "r²SCAN": 24}, "largest_force_ev_per_angstrom": 0.019, "relaxed_positions_of_atoms_that_moved_over_0.15_angstrom": {"La1": [8.85, 5.54, 1.16], "La3": [7.65, 2.29, 2.68], "La4": [2.47, 3.55, 7.23], "La5": [11.86, 8.5, 1.87], "La6": [4.39, 2.03, 0.03], "La7": [8.02, 1.72, 11.38], "La9": [6.11, 7.62, 11.15], "La10": [8.15, 8.56, 8.27], "La11": [1.75, 0.01, 9.76], "La12": [5.97, 9.12, 4.88], "La13": [4.57, 3.4, 4.1], "La14": [8.88, 5.02, 9.12], "La15": [12.06, 6.96, 8.06], "La16": [9.41, 9.53, 5.02], "La17": [0.49, 3.9, 10.66], "La18": [1.87, 1.25, 3.08], "La19": [6.73, 2.39, 8.09], "La20": [7.78, 5.78, 4.86], "La21": [7.6, 12.6, 4.95], "La22": [10.24, 7.5, 11.21], "La25": [11.88, 10.49, 10.47], "La27": [0.99, 10.07, 6.25], "La28": [3.53, 10.57, 11.86], "La29": [4.19, 4.34, 10.5], "La30": [5.96, 11.9, 2.08], "La31": [2.87, 10.13, 2.98], "La32": [3.78, 8.82, 8.3], "La34": [3.11, 6.77, 5.03], "La35": [10.28, 11.77, 1.52], "La36": [8.06, 9.02, 1.7], "La37": [10.92, 2.3, 8.15], "La38": [-0.28, 3.96, 4.12], "La39": [3.23, 0.06, 6.25], "La41": [11.34, 1.31, 12.87], "La42": [5.49, 5.78, 7.66], "O43": [0.73, 5.37, 5.79], "O44": [2.57, 9.38, 10.18], "O47": [8.2, 8.58, 11.41], "O48": [9.82, 7.56, 1.24], "O49": [8.07, 11.35, 1.11], "O50": [2.8, 2.13, 5.09], "O51": [7.06, 7.56, 3.41], "O52": [9.48, 5.13, 3.6], "O53": [9.88, 7.06, 8.83], "O55": [0.33, 11.38, 8.21], "O56": [11.28, 2.66, 5.79], "O57": [4.06, 5.71, 12.48], "O58": [7.48, 10.51, 3.73], "O59": [7.34, 4.46, 7.03], "O60": [11.75, 2.06, 10.58], "O61": [3.56, 11.16, 7.46], "O63": [4.67, 3.62, 8.31], "O64": [3.15, -0.49, 2.29], "O66": [4.28, 6.86, 9.66], "O67": [11.0, 10.04, 0.09], "O68": [1.03, 8.79, 3.98], "O69": [4.88, 7.66, 6.43], "O70": [8.0, 7.8, 6.04], "O71": [13.97, 14.55, 7.39], "O72": [5.47, 10.24, 0.32], "O73": [6.12, 9.54, 9.27], "O74": [6.58, 4.47, 3.15], "O75": [5.94, 1.31, 4.01], "O76": [7.31, -0.07, 10.0], "O78": [6.47, 1.32, 0.87], "O79": [5.92, 2.7, 10.94], "O80": [8.66, 1.05, 6.97], "O81": [3.93, -0.35, 10.93], "O82": [12.23, 8.03, 10.09], "O83": [5.47, 0.56, 7.24], "O84": [7.1, 6.54, 9.26], "O85": [2.08, 8.06, 6.96], "O86": [7.01, 6.92, 0.54], "O87": [3.48, 2.68, 2.09], "O88": [8.76, 0.64, 3.89], "O89": [9.7, -0.4, 12.31], "O90": [11.16, 8.53, 6.37], "O91": [10.64, 11.35, 5.75], "O92": [3.99, 4.87, 5.94], "O94": [3.65, 5.35, 3.16], "O95": [8.76, 2.63, 9.33], "O96": [4.21, 8.26, 3.56], "O97": [7.89, 10.71, 6.78], "O98": [9.06, 3.14, 0.93], "O99": [4.76, 11.14, 4.15], "O100": [2.18, 9.32, 0.87], "O101": [10.12, 9.79, 2.85], "O103": [11.22, 4.43, 8.57], "O104": [2.08, 4.84, 9.25], "O105": [1.77, 11.69, 4.58], "Ag106": [12.01, 7.53, 4.89]}}, {"charge": "+2", "unpaired_electrons": 1, "carriers": "on or beside the defect", "lowest_of_the_charges_tried_at_fermi_levels": "above 0.74 eV and below 0.92 eV", "formation_energy_in_r2scan_ev": -0.46, "correction_included_in_hse06_ev": 0.56, "bonds_of_the_added_Ag": "O at 2.05, O at 2.05, O at 2.21, O at 2.41 Å", "atoms_with_most_spin": [{"atom": "Ag106", "spin": 0.34}, {"atom": "O68", "spin": 0.26, "from_the_added_atom_angstrom": 2.2, "bonds": "Ag at 2.21, La at 2.38, La at 2.54, La at 2.62, La at 2.74 Å"}, {"atom": "O65", "spin": 0.15, "from_the_added_atom_angstrom": 2.1, "bonds": "Ag at 2.05, La at 2.47, La at 2.50, La at 2.50, La at 3.01 Å"}, {"atom": "O90", "spin": 0.11, "from_the_added_atom_angstrom": 2.0, "bonds": "Ag at 2.05, La at 2.37, La at 2.49, La at 2.54 Å"}], "unpaired_electrons_tried_in_either_method": [1], "starts": {"HSE06": 1, "r²SCAN": 22}, "largest_force_ev_per_angstrom": 0.026, "relaxed_positions_of_atoms_that_moved_over_0.15_angstrom": {"La1": [8.89, 5.53, 1.21], "La3": [7.64, 2.26, 2.67], "La4": [2.48, 3.62, 7.18], "La6": [4.36, 2.04, 0.01], "La7": [8.0, 1.7, 11.38], "La9": [6.09, 7.58, 11.15], "La10": [8.15, 8.54, 8.3], "La11": [1.73, 0.0, 9.73], "La12": [5.93, 9.07, 4.87], "La13": [4.55, 3.41, 4.06], "La14": [8.86, 5.0, 9.17], "La15": [12.03, 6.97, 8.02], "La16": [9.31, 9.52, 5.04], "La17": [0.51, 3.91, 10.64], "La18": [1.85, 1.22, 3.08], "La19": [6.73, 2.41, 8.06], "La20": [7.78, 5.74, 4.87], "La21": [7.54, 12.58, 4.94], "La25": [11.85, 10.49, 10.45], "La27": [0.91, 10.02, 6.19], "La28": [3.51, 10.59, 11.85], "La29": [4.21, 4.39, 10.47], "La30": [5.97, 11.89, 2.06], "La31": [2.9, 10.11, 2.98], "La32": [3.72, 8.84, 8.26], "La34": [2.97, 6.77, 4.97], "La36": [8.09, 8.99, 1.71], "La37": [10.93, 2.3, 8.15], "La38": [-0.2, 3.99, 4.22], "La39": [3.18, 0.07, 6.25], "La41": [11.32, 1.3, 12.87], "La42": [5.51, 5.85, 7.59], "O43": [1.06, 5.24, 5.92], "O44": [2.53, 9.41, 10.16], "O47": [8.2, 8.55, 11.41], "O48": [9.86, 7.55, 1.26], "O49": [8.08, 11.32, 1.1], "O50": [2.77, 2.15, 5.06], "O51": [7.1, 7.54, 3.4], "O52": [9.53, 5.13, 3.68], "O53": [9.85, 7.03, 8.87], "O56": [11.24, 2.64, 5.81], "O58": [7.45, 10.49, 3.7], "O59": [7.38, 4.46, 7.02], "O60": [11.76, 2.07, 10.59], "O61": [3.55, 11.2, 7.46], "O62": [9.92, 5.05, 11.31], "O63": [4.73, 3.71, 8.3], "O64": [3.15, -0.48, 2.27], "O65": [0.72, 6.03, 3.11], "O66": [4.26, 6.9, 9.57], "O67": [11.02, 10.02, 0.09], "O68": [1.29, 8.72, 4.04], "O69": [4.74, 7.71, 6.39], "O70": [7.84, 7.76, 6.1], "O71": [13.94, 14.58, 7.39], "O72": [5.5, 10.31, 0.24], "O73": [6.14, 9.54, 9.27], "O74": [6.6, 4.45, 3.13], "O75": [5.92, 1.32, 3.99], "O76": [7.28, -0.08, 10.0], "O78": [6.43, 1.28, 0.87], "O79": [5.91, 2.71, 10.97], "O80": [8.6, 1.05, 6.95], "O81": [3.9, -0.34, 10.9], "O82": [12.22, 8.02, 10.07], "O83": [5.44, 0.59, 7.23], "O84": [7.07, 6.51, 9.29], "O85": [1.96, 8.08, 7.0], "O86": [7.08, 6.92, 0.57], "O87": [3.44, 2.66, 2.07], "O88": [8.72, 0.61, 3.88], "O89": [9.69, -0.4, 12.32], "O90": [10.98, 8.57, 6.43], "O91": [10.57, 11.35, 5.71], "O92": [4.07, 4.89, 5.87], "O94": [3.61, 5.35, 3.1], "O95": [8.75, 2.6, 9.34], "O97": [7.84, 10.72, 6.78], "O98": [9.04, 3.13, 0.93], "O99": [4.75, 11.15, 4.17], "O100": [2.2, 9.32, 0.85], "O103": [11.18, 4.43, 8.58], "O104": [2.08, 4.85, 9.25], "O105": [1.74, 11.72, 4.55], "Ag106": [11.77, 7.5, 4.87]}}, {"charge": "+1", "unpaired_electrons": 0, "carriers": "on or beside the defect", "lowest_of_the_charges_tried_at_fermi_levels": "above 0.92 eV and below 3.13 eV", "formation_energy_in_r2scan_ev": -0.14, "correction_included_in_hse06_ev": 0.23, "bonds_of_the_added_Ag": "O at 2.08, O at 2.12, La at 3.11 Å", "unpaired_electrons_tried_in_either_method": [0, 2], "starts": {"HSE06": 1, "r²SCAN": 21}, "largest_force_ev_per_angstrom": 0.022, "relaxed_positions_of_atoms_that_moved_over_0.15_angstrom": {"La1": [8.89, 5.51, 1.24], "La3": [7.65, 2.31, 2.71], "La4": [2.51, 3.62, 7.19], "La6": [4.32, 2.03, 0.05], "La9": [6.08, 7.57, 11.14], "La10": [8.18, 8.5, 8.31], "La11": [1.71, -0.03, 9.72], "La12": [5.89, 9.05, 4.88], "La13": [4.52, 3.42, 4.06], "La14": [8.84, 4.97, 9.24], "La15": [11.99, 6.94, 8.01], "La16": [9.23, 9.51, 5.04], "La17": [0.53, 3.89, 10.65], "La18": [1.82, 1.2, 3.1], "La19": [6.74, 2.42, 8.02], "La20": [7.77, 5.7, 4.86], "La21": [7.5, 12.57, 4.94], "La25": [11.83, 10.48, 10.44], "La27": [0.84, 9.95, 6.08], "La28": [3.5, 10.58, 11.84], "La29": [4.21, 4.4, 10.48], "La30": [5.98, 11.93, 2.02], "La31": [2.93, 10.12, 2.97], "La32": [3.65, 8.83, 8.24], "La33": [7.97, 10.77, 11.16], "La34": [2.83, 6.77, 4.93], "La36": [8.08, 8.97, 1.71], "La37": [10.94, 2.28, 8.17], "La38": [-0.21, 3.98, 4.26], "La39": [3.15, 0.07, 6.26], "La41": [11.29, 1.28, 12.86], "La42": [5.51, 5.89, 7.54], "O43": [1.13, 5.15, 6.0], "O44": [2.49, 9.42, 10.16], "O47": [8.22, 8.51, 11.43], "O49": [8.07, 11.29, 1.09], "O50": [2.76, 2.14, 5.07], "O51": [7.13, 7.53, 3.42], "O52": [9.46, 4.91, 3.66], "O53": [9.83, 6.99, 8.94], "O56": [11.22, 2.62, 5.84], "O57": [4.29, 5.96, 12.31], "O58": [7.41, 10.48, 3.68], "O59": [7.38, 4.46, 6.99], "O60": [11.77, 2.06, 10.6], "O61": [3.56, 11.19, 7.47], "O62": [9.93, 5.02, 11.35], "O63": [4.78, 3.76, 8.33], "O64": [3.19, -0.4, 2.21], "O65": [0.64, 5.99, 3.14], "O66": [4.25, 6.93, 9.55], "O67": [11.05, 10.01, 0.11], "O68": [1.43, 8.77, 4.07], "O69": [4.63, 7.74, 6.37], "O70": [7.69, 7.7, 6.16], "O71": [13.93, 14.57, 7.41], "O72": [5.51, 10.34, 0.22], "O73": [6.18, 9.54, 9.31], "O74": [6.54, 4.48, 3.13], "O75": [5.92, 1.36, 4.02], "O76": [7.27, -0.12, 10.01], "O78": [6.4, 1.27, 0.93], "O79": [5.88, 2.7, 11.04], "O80": [8.56, 1.03, 6.94], "O81": [3.89, -0.35, 10.9], "O82": [12.21, 8.0, 10.06], "O83": [5.42, 0.6, 7.24], "O84": [7.06, 6.48, 9.3], "O85": [1.86, 8.07, 7.01], "O86": [7.09, 6.9, 0.59], "O88": [8.69, 0.6, 3.87], "O90": [10.8, 8.56, 6.51], "O91": [10.51, 11.34, 5.68], "O92": [4.1, 4.9, 5.85], "O94": [3.56, 5.37, 3.08], "O95": [8.73, 2.57, 9.36], "O97": [7.8, 10.7, 6.77], "O99": [4.76, 11.18, 4.18], "O103": [11.15, 4.41, 8.62], "O104": [2.09, 4.83, 9.27], "O105": [1.72, 11.78, 4.51], "Ag106": [11.48, 7.41, 4.92]}}, {"charge": "0", "unpaired_electrons": 1, "carriers": "on or beside the defect", "formation_energy_in_r2scan_ev": 2.4, "bonds_of_the_added_Ag": "O at 2.29, O at 2.39, O at 2.53, La at 2.99, La at 3.58 Å", "atoms_with_most_spin": [{"atom": "Ag106", "spin": 0.4}, {"atom": "La20", "spin": 0.12, "from_the_added_atom_angstrom": 3.6, "bonds": "O at 2.33, O at 2.40, O at 2.41, O at 2.46, O at 2.48, Ag at 3.58 Å"}], "other_minima": [{"uncorrected_energy_over_this_in_hse06_ev": 0.08, "unpaired_electrons": 1}], "unpaired_electrons_tried_in_either_method": [1], "starts": {"HSE06": 2, "r²SCAN": 22}, "largest_force_ev_per_angstrom": 0.02, "relaxed_positions_of_atoms_that_moved_over_0.15_angstrom": {"La4": [2.45, 3.64, 7.15], "La6": [4.33, 2.04, 0.05], "La9": [6.08, 7.57, 11.13], "La10": [8.2, 8.5, 8.32], "La11": [1.72, -0.03, 9.72], "La12": [5.86, 9.04, 4.89], "La13": [4.54, 3.45, 4.07], "La14": [8.83, 4.97, 9.25], "La15": [11.96, 6.98, 8.02], "La16": [9.22, 9.49, 5.06], "La17": [0.53, 3.89, 10.64], "La18": [1.85, 1.22, 3.09], "La19": [6.73, 2.45, 7.99], "La20": [7.88, 5.72, 4.84], "La21": [7.55, 12.58, 4.94], "La24": [5.37, -1.03, 9.03], "La25": [11.82, 10.5, 10.47], "La27": [0.78, 9.92, 6.09], "La28": [3.53, 10.59, 11.84], "La29": [4.2, 4.41, 10.44], "La31": [2.9, 10.13, 2.98], "La32": [3.61, 8.82, 8.24], "La33": [7.96, 10.75, 11.18], "La34": [2.7, 6.75, 4.89], "La36": [8.08, 8.97, 1.73], "La37": [10.92, 2.27, 8.17], "La38": [-0.28, 3.95, 4.18], "La39": [3.16, 0.07, 6.27], "La41": [11.3, 1.28, 12.86], "La42": [5.51, 5.92, 7.48], "O43": [1.06, 5.19, 5.99], "O44": [2.48, 9.44, 10.17], "O47": [8.23, 8.48, 11.45], "O49": [8.09, 11.28, 1.11], "O50": [2.79, 2.13, 5.07], "O51": [7.13, 7.54, 3.45], "O53": [9.82, 6.99, 8.99], "O56": [11.29, 2.64, 5.85], "O57": [4.25, 5.93, 12.33], "O58": [7.41, 10.5, 3.71], "O59": [7.35, 4.46, 6.89], "O60": [11.76, 2.06, 10.58], "O61": [3.58, 11.19, 7.48], "O62": [9.92, 5.02, 11.35], "O63": [4.79, 3.78, 8.3], "O64": [3.22, -0.38, 2.2], "O65": [0.74, 5.94, 3.14], "O66": [4.23, 6.94, 9.56], "O67": [11.08, 9.98, 0.14], "O68": [1.35, 8.76, 4.06], "O69": [4.56, 7.76, 6.37], "O70": [7.56, 7.66, 6.22], "O71": [13.93, 14.56, 7.41], "O72": [5.55, 10.37, 0.2], "O73": [6.2, 9.53, 9.34], "O74": [6.51, 4.55, 3.13], "O75": [5.99, 1.4, 4.04], "O76": [7.28, -0.15, 10.01], "O78": [6.39, 1.27, 0.93], "O79": [5.87, 2.72, 11.03], "O80": [8.61, 1.05, 6.96], "O81": [3.91, -0.34, 10.89], "O82": [12.22, 8.01, 10.08], "O83": [5.45, 0.6, 7.24], "O84": [7.03, 6.46, 9.29], "O85": [1.82, 8.07, 7.02], "O86": [7.06, 6.89, 0.58], "O88": [8.73, 0.62, 3.87], "O90": [10.75, 8.76, 6.69], "O91": [10.47, 11.37, 5.62], "O92": [4.01, 4.92, 5.85], "O94": [3.57, 5.37, 3.08], "O95": [8.69, 2.59, 9.36], "O97": [7.79, 10.69, 6.8], "O99": [4.74, 11.19, 4.17], "O103": [11.13, 4.39, 8.64], "O104": [2.07, 4.82, 9.25], "O105": [1.72, 11.79, 4.51], "Ag106": [11.13, 7.19, 5.07]}}, {"charge": "−1", "unpaired_electrons": 0, "carriers": "on or beside the defect", "lowest_of_the_charges_tried_at_fermi_levels": "above 3.13 eV", "formation_energy_in_r2scan_ev": 4.55, "correction_included_in_hse06_ev": -0.14, "bonds_of_the_added_Ag": "La at 2.93, La at 2.94, La at 3.06, La at 3.19 Å", "unpaired_electrons_tried_in_either_method": [0], "starts": {"HSE06": 1, "r²SCAN": 19}, "largest_force_ev_per_angstrom": 0.011, "relaxed_positions_of_atoms_that_moved_over_0.15_angstrom": {"La2": [9.58, 11.73, 7.81], "La4": [2.48, 3.61, 7.1], "La5": [11.75, 8.27, 2.25], "La6": [4.36, 2.09, -0.05], "La9": [6.08, 7.66, 11.08], "La10": [8.26, 8.52, 8.27], "La11": [1.71, -0.01, 9.71], "La12": [5.75, 9.07, 4.92], "La13": [4.56, 3.48, 4.04], "La14": [8.8, 5.02, 9.22], "La15": [12.02, 6.85, 8.12], "La16": [9.09, 9.56, 4.99], "La17": [0.46, 3.87, 10.64], "La18": [1.87, 1.29, 3.04], "La19": [6.63, 2.5, 8.08], "La20": [7.81, 5.73, 4.82], "La21": [7.63, 12.69, 4.96], "La22": [10.33, 7.46, 11.36], "La24": [5.39, -1.05, 8.98], "La26": [5.21, 6.62, 2.1], "La27": [0.62, 9.94, 6.04], "La28": [3.55, 10.64, 11.84], "La29": [4.13, 4.48, 10.4], "La30": [5.98, 11.99, 2.08], "La31": [2.81, 10.16, 2.98], "La33": [7.93, 10.79, 11.19], "La34": [2.57, 6.74, 4.86], "La36": [7.98, 9.0, 1.71], "La37": [10.83, 2.27, 8.15], "La38": [-0.3, 4.07, 4.16], "La39": [3.12, 0.06, 6.26], "La41": [11.31, 1.3, 12.88], "La42": [5.5, 6.01, 7.43], "O43": [1.11, 5.15, 6.02], "O44": [2.44, 9.51, 10.18], "O45": [12.3, 3.48, 2.2], "O47": [8.24, 8.49, 11.53], "O49": [8.08, 11.33, 1.14], "O50": [2.82, 2.13, 5.04], "O51": [7.06, 7.6, 3.47], "O53": [9.86, 7.01, 9.01], "O54": [2.58, 3.67, -0.79], "O56": [11.29, 2.73, 5.85], "O58": [7.3, 10.59, 3.71], "O59": [7.29, 4.47, 6.89], "O60": [11.71, 2.06, 10.55], "O61": [3.59, 11.16, 7.48], "O63": [4.71, 3.84, 8.27], "O64": [3.2, -0.37, 2.21], "O65": [0.83, 5.89, 3.1], "O67": [11.14, 9.98, 0.18], "O68": [1.23, 8.78, 4.04], "O69": [4.4, 7.82, 6.37], "O70": [7.3, 7.6, 6.3], "O71": [13.94, 14.54, 7.39], "O72": [5.56, 10.38, 0.22], "O73": [6.31, 9.58, 9.43], "O74": [6.49, 4.58, 3.03], "O75": [5.99, 1.41, 4.01], "O76": [7.31, -0.16, 9.96], "O77": [0.86, 5.71, 12.36], "O78": [6.41, 1.35, 0.83], "O79": [5.88, 2.73, 10.85], "O80": [8.66, 1.09, 7.04], "O81": [3.92, -0.31, 10.86], "O82": [12.23, 8.03, 10.09], "O83": [5.44, 0.66, 7.23], "O84": [7.01, 6.53, 9.27], "O85": [1.63, 8.07, 6.98], "O86": [6.94, 6.93, 0.55], "O87": [3.45, 2.71, 2.03], "O88": [8.75, 0.72, 3.84], "O90": [10.36, 9.31, 6.94], "O91": [10.35, 11.48, 5.4], "O92": [4.03, 4.94, 5.81], "O94": [3.57, 5.37, 3.08], "O95": [8.67, 2.67, 9.35], "O97": [7.63, 10.73, 6.74], "O99": [4.63, 11.19, 4.16], "O101": [10.03, 9.73, 2.9], "O102": [9.58, 10.19, 9.61], "O103": [11.09, 4.4, 8.66], "O104": [1.98, 4.86, 9.2], "O105": [1.65, 11.79, 4.56], "Ag106": [10.63, 7.11, 5.41]}}]}